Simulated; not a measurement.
{"formula": "KInS2", "space_group": "I4/mcm", "property": "refractive index and optical absorption", "method": {"name": "r²SCAN by independent particles, moved to HSE06's gap, without excitons, local fields, phonons or spin–orbit coupling", "program": "dft", "known_error": "In our tests on 54 crystals with direct gaps over 1.2 eV, it missed the refractive index measured below the gap by 3% on average, while Abbe numbers were about a quarter too high, and absorption near the edge was often only half the measured."}, "notes": ["The onsets share the error of HSE06's gap. In our tests on 150 semiconductors to which it gave 1 to 4 eV, HSE06 missed the measured gap by 0.3 eV on average, and was up to about 1 eV too narrow in ionic ones.", "The remaining notes are on the crystal's structure and ground state.", "The gap in r²SCAN is typically 20 to 30% too narrow, by our tests."], "caution": "The crystal's structure or ground state is in some doubt; see the notes after the results.", "values": {"refractive_index_at_long_wavelengths": 2.17, "electronic_permittivity": 4.71, "refractive_index_at_589_nm": 2.27, "refractive_index_at_589_nm_by_polarisation": {"across c": 2.2, "along c": 2.4}, "birefringence_at_long_wavelengths": 0.182, "birefringence_at_589_nm": 0.203, "abbe_number": 15, "onset_of_direct_absorption_at_1_per_μm_eV": 3.29, "onset_above_band_gap_eV": 0.05, "onset_of_direct_absorption_at_10_per_μm_eV": 4.03, "direct_absorption_at_589_nm_per_μm": 0, "efficiency_of_an_ideal_solar_cell_0.5_μm_thick_by_direct_absorption_percent": 2.2}, "structure": {"cell": {"a": 7.809, "c": 6.718}, "sites": [["K", "4a", 0, 0, 0.25], ["In", "4b", 0, 0.5, 0.25], ["S", "8h", 0.1676, 0.6676, 0]], "relaxed_in": "r²SCAN", "starting_structure": "a calculated one from the Materials Cloud three-dimensional crystals database, as copied in the data set Massive Atomic Diversity"}, "ground_state": {"method": "r²SCAN", "program": "dft", "energy_above_hull_meV_per_atom": 25, "magnetic_order": "none"}, "notes_on_the_results": {"notes": ["Every transition is moved up by 0.52 eV, which makes the least direct gap 3.26 eV, as in HSE06. The band gap in HSE06 is 3.24 eV, and without phonons nothing is absorbed between the two.", "The transition across r²SCAN's least direct gap, at Γ, is allowed: its Kane energy 2|p|²/m is 4.22 eV, as a mean over polarisations (6.3 across c and 0.00 along c). That is summed over the 2 transitions within about 0.03 eV of the lowest.", "Some polarisation reaches 1 per μm at 3.27 eV, and at 3.81 eV all of them do, a spread of 0.53 eV. By axis, it is first reached at 3.27 eV across c and 3.81 eV along c.", "Up to 10 eV, the mean ε₂, smoothed by 0.1 eV, has peaks of 6.0 at 5.2 eV, 7.5 at 6.3 eV and 7.5 at 7.4 eV.", "The remaining notes are on the crystal's structure and ground state.", "The crystal lies 25 meV per atom above another structure of this formula, a measured one (COD 8104474) in space group C2/c."]}, "run_times": {"this_property": ["HSE06 single point with band energies (8 atoms, 45 k-points, bands at 4 k-points): 10 s on 16 vCPUs (AMD EPYC).", "r²SCAN single point with independent-particle optics (8 atoms, 5×5×5 k-mesh, 72 bands, k·p interpolation between the k-points): 25 s on 4 vCPUs (AMD EPYC).", "r²SCAN single point with independent-particle optics (8 atoms, 5×5×5 k-mesh, 1 k-point for the optics, 17 empty bands): 9 s on 4 vCPUs (AMD EPYC).", "Together these used 4.9 vCPU-minutes."]}}